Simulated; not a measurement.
{"formula": "LuC2", "space_group": "I4/mmm", "property": "relaxed structure and ground state", "method": {"name": "PBE+D3", "program": "dft", "in_general": "The crystal is relaxed with density functional theory in a plane-wave PAW code, using PBE+D3, with spin. That is PBE, a GGA functional, with the D3(BJ) correction for dispersion forces. DFT starts from a learned potential's guess (PET-MAD or PET-OMat) where that lies near the starting structure, and from the starting structure too where the guess goes far. A few collinear magnetic orders are tried wherever a moment survives, and the relaxation keeps the starting symmetry unless such an order lowers it. All this is at 0 K, for perfectly ordered crystals, without zero-point energy, spin–orbit coupling or a Hubbard U."}, "structure": {"cell": {"a": 3.533, "c": 6.012}, "sites": [["Lu", "2a", 0, 0, 0], ["C", "4e", 0, 0, 0.3915]], "relaxed_in": "PBE+D3", "starting_structure": "a calculated one from the Materials Project", "before_relaxation": {"space_group": "I4/mmm", "cell": {"a": 3.566, "c": 6.058}, "sites": [["Lu", "2a", 0, 0, 0], ["C", "4e", 0, 0, 0.3921]]}}, "values": {"volume_Å3_per_atom": 12.51, "density_g_per_cm3": 8.81, "formation_energy_eV_per_atom": -0.178, "band_gap_eV": 0.0, "magnetic_order": "none"}, "notes_on_the_results": {"notes": ["Relaxed LuC₂: space group I4/mmm, 3 atoms in the primitive cell, 12.51 Å³ per atom, 8.81 g/cm³", "Neighbours: Lu has 10 C (2 at 2.35 and 8 at 2.58 Å) and 4 Lu at 3.53 Å. C has 1 C at 1.31 Å and 5 Lu (1 at 2.35 and 4 at 2.58 Å).", "Formation energy: −0.178 eV per atom, from hcp Lu (space group P6_3/mmc) and graphite (space group P6_3/mmc).", "Magnetism: no moments. No lower state came from starting with parallel spins.", "Band gap (PBE+D3): none, so it is a metal. The density of states at the Fermi level, averaged over about 0.1 eV, is 0.23 per eV per atom."]}, "run_times": {"this_calculation": ["PBE+D3 single point, 4 runs (3 atoms): from 3 s (245 k-points, spin-polarised) to 6 s (800 k-points, spin-polarised, light settings) on 4 vCPUs (AMD EPYC), summing to 18 s.", "PBE+D3 relaxation, 2 runs (3 atoms): 6 s (972 k-points, 5 steps) and 16 s (5,488 k-points, 6 steps) on 4 vCPUs (AMD EPYC).", "PBE+D3 single point with band energies (3 atoms, 1,152 k-points, bands at 463 k-points): 7 s on 4 vCPUs (AMD EPYC).", "s-dftd3, D3 dispersion energies at several volumes (3 atoms): 1 s on 4 vCPUs (AMD EPYC).", "Together these used 3.2 vCPU-minutes."]}}